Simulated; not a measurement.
{"formula": "SrNiF5", "space_group": "P2_1/c", "property": "magnetic ground state among collinear orders", "method": {"name": "r²SCAN+U (U = 2.4 eV on Ni)", "program": "dft", "known_error": "On oxides and halides with a U in our tests, it told rightly whether a magnet has a net moment or is an antiferromagnet in 158 of 184, missed measured ordered moments by 0.3 μB on average, and gave an order to 10 of 11 that really have none. Its competing phases and elements may have used any of our builds. Put on one zero, their energies agreed within 0.13 meV per atom in nine of ten, but about one magnetic run in fifty ended in another state."}, "notes": ["The moments are spins alone, and a site's is that within a sphere whose radius is about 0.4 of its atom's shortest bond.", "A label such as F5 counts that element's sites, in the structure's order.", "In our tests on five chlorides and bromides, the gap in r²SCAN with a U was up to 1.5 eV too narrow. We have tested no fluoride, whose gap may be several eV too narrow."], "caution": "Some of these results are doubtful; see the notes after them.", "structure": {"cell": {"a": 5.343, "b": 8.658, "c": 8.306, "beta": 111.93}, "sites": [["Sr", "4e", 0.0428, -0.0196, 0.2671], ["Ni", "4e", 0.3536, 0.2461, 0.5855], ["F", "4e", 0.007, 0.1816, 0.4965], ["F", "4e", 0.2488, 0.0552, 0.0457], ["F", "4e", 0.2944, 0.7071, 0.3326], ["F", "4e", 0.3034, 0.2397, 0.321], ["F", "4e", 0.5643, 0.5467, 0.873]], "relaxed_in": "r²SCAN+U (U = 2.4 eV on Ni)", "starting_structure": "a guess, made by putting other elements into a known structure and scaling its cell"}, "values": {"magnetic_order": "antiferromagnetic", "kind_of_order_is_decided_in_this_method": true, "net_moment_μB_per_formula_unit": 0.0, "site_moments_μB": {"Ni": [0.91, -0.91], "F5": [0.04, -0.04]}, "list_of_orders": [{"order": "spins opposed in all of the Ni–Ni pairs at 4.17 Å, none at 4.92 Å and all at 5.35 Å", "energy_meV_per_magnetic_atom": -40}, {"order": "the ground state's order (spins opposed in all of the Ni–Ni pairs at 4.17 Å, all at 4.92 Å and none at 5.35 Å)", "energy_meV_per_magnetic_atom": -40}, {"order": "spins opposed in all of the Ni–Ni pairs at 4.17 Å, none at 4.92 Å and none at 5.35 Å", "energy_meV_per_magnetic_atom": -40}, {"order": "spins opposed in all of the Ni–Ni pairs at 4.17 Å, all at 4.92 Å and all at 5.35 Å", "energy_meV_per_magnetic_atom": -40}, {"order": "parallel spins", "energy_meV_per_magnetic_atom": 0}]}, "ground_state": {"method": "r²SCAN+U", "program": "dft", "energy_above_hull_meV_per_atom": 15}, "notes_on_the_results": {"notes": ["By their coarse meshes of k-points, the list's energies can be several meV off.", "The crystal's relaxation moved far from the starting structure.", "The crystal lies 15 meV per atom above another structure of this formula, one built by analogy with a form of BaMnF₅, in space group P2_12_12_1.", "Spins are opposed in all of the Ni–Ni pairs at 4.15 Å and in all at 4.93 Å. The spins form alternating (1 0 −1) layers, 2.6 Å apart. The pairs that F bridges at over 140° are Ni–F–Ni at 4.15 Å (165°), all opposed.", "This is the lowest state found from 14 collinear starts. The list's distances and energies, per Ni, are from rougher runs with fewer k-points, on the structure relaxed from parallel spins. With the two compared states relaxed and with the full k-points, this state lies 42 meV per Ni below parallel spins. The list leaves out further states, from −21 up.", "The electrons with a U may settle in several states, and this is the lowest that a search found in this cell. A run that starts from free atoms' orbitals, with high parallel spins, ends instead in another insulating state with moments of 2.2 μB. That lies 40 meV per atom above the lowest state that a search of the orbitals finds, with both on a starting guess that a learned potential had relaxed and DFT hadn't."]}}